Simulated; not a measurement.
{"formula": "RbCu3Se2", "space_group": "P-3m1", "property": "Bader charges", "method": {"name": "r²SCAN+rVV10, with Bader's analysis of the density", "program": "our DFT code", "known_error": "In our tests on over 100 crystals, our DFT code's and VASP's mean charges of an element differed by 0.01 e in the median, and by about 0.3 e at most, in perchlorates, where our DFT code's match a calculation with all the electrons."}, "notes": ["A Bader charge is not an oxidation state: in a salt it's usually smaller, and in an alloy it also counts how the atoms share the space.", "Our own script averages the atoms' charges, and gives any maximum of the density on a bond between two like atoms of a non-metal or metalloid to those atoms.", "The remaining notes are on the crystal's structure and ground state.", "r²SCAN+rVV10 puts Cu's and Ag's filled d levels too high, so such a compound's gap is typically 0.6 to 1.1 eV too narrow, and can close."], "caution": "The crystal's structure or ground state is in some doubt; see the notes after the results.", "structure": {"cell": {"a": 5.224, "c": 6.627}, "sites": [["Rb", "1a", 0, 0, 0], ["Cu", "3f", 0.5, 0, 0.5], ["Se", "2d", "1/3", "2/3", 0.2403]], "relaxed_in": "r²SCAN+rVV10", "starting_structure": "a calculated one, made by putting other elements into a structure from the Materials Project or the Crystallography Open Database and relaxing it with the learned potential PET-OMat"}, "values": {"mean_charges_e": {"Rb": 0.82, "Cu": 0.23, "Se": -0.76}, "mean_basin_volumes_Å3": {"Rb": 28.2, "Cu": 19.4, "Se": 35.1}}, "ground_state": {"method": "r²SCAN+rVV10", "program": "our DFT code", "energy_above_hull_meV_per_atom": 76, "magnetic_order": "none"}, "notes_on_the_results": {"notes": ["The remaining notes are on the crystal's structure and ground state.", "Another structure of this formula, one built by analogy in space group C2/m, lies 46 meV per atom below the crystal."]}, "run_times": {"this_property": ["Our DFT code, r²SCAN+rVV10 single point with Bader charges (6 atoms, 288 k-points): 19 s on 4 vCPUs (Intel Xeon)."]}}